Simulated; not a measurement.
{"formula": "Mg2AgAu4Zn", "space_group": "P4/mmm", "property": "optical response and colour of a metal", "method": {"name": "r²SCAN", "program": "dft", "known_error": "In our tests on 21 metals, its reflectance near 633 nm missed the measured one by 4 percentage points in the median, but by 19 to 28 in copper, TiN and AuAl₂, and in an earlier test by 38 in VN."}, "notes": ["The spectrum is that of independent particles, without local fields or spin–orbit coupling. The free electrons' damping isn't calculated, but taken as 0.1 eV. The transitions between bands are smeared by 0.1 eV, and their lifetimes, which would smooth peaks and dips, are left out.", "A reflectance is a flat surface's at normal incidence, and the colour is that of its mirror reflection in daylight. They and ε are means over polarisations. The film is free-standing and has that mean ε, and the sunlight is AM1.5G. The sphere is far smaller than the wavelength, and a value for a range is a mean over photon energy.", "r²SCAN puts the filled d bands of Au too high, so any transitions from them begin too low, in a true metal by some tenths of an eV.", "The lowest plasmon is taken as the first energy at which ε₁ rises through zero with an ε₂ under 2, or under 5 if that zero is sharp."], "structure": {"cell": {"a": 4.415, "c": 6.95}, "sites": [["Mg", "1a", 0, 0, 0], ["Mg", "1d", 0.5, 0.5, 0.5], ["Ag", "1b", 0, 0, 0.5], ["Au", "4i", 0, 0.5, 0.2355], ["Zn", "1c", 0.5, 0.5, 0]], "relaxed_in": "r²SCAN", "starting_structure": "a calculated one from the Open Quantum Materials Database"}, "values": {"unscreened_plasma_energy_of_free_electrons_eV": 8.13, "least_unscreened_plasma_energy_over_polarisations_eV": 7.71, "polarisation_of_plasmon_and_onset": "none, as they are those of the mean ε", "lowest_plasmon_eV": null, "interband_onset_eV": null, "reflectance_percent": {"450 nm": 81, "550 nm": 81, "633 nm": 78, "650 nm": 79}, "permittivity_at_633_nm": {"ε1": -20, "ε2": 15}, "interband_ε2": {"0.5 eV": 53, "0.75 eV": 53, "1 eV": 32, "1.25 eV": 18, "1.5 eV": 17, "2 eV": 14, "3 eV": 3.5, "5 eV": 3.8}, "plasmonic_quality_−ε1/ε2_at_633_nm": 1.3, "colour_CIELAB": {"L*": 92, "a*": -1, "b*": 0, "C*": 1}, "sunlight_absorbed_by_an_opaque_piece_percent": 16, "daylight_through_a_10_nm_film_percent": 25, "width_of_hyperbolic_range_eV": 0.0, "absorption_of_a_small_sphere_in_water_um2_per_um3": {"400 to 700 nm": 13, "700 to 1350 nm": 1.9}, "mean_interband_ε2_from_800_to_2500_nm": 34}, "ground_state": {"method": "r²SCAN", "program": "dft", "energy_above_hull_meV_per_atom": 4, "magnetic_order": "none"}, "notes_on_the_results": {"notes": ["The free electrons' plasma energy is 8.13 eV (8.3 across c and 7.7 along c). The mean ε₁ first rises through zero at 7.19 eV, but with an ε₂ of 2.6 that is too damped to count as a plasmon. With such a loss a zero counts only if its width is under a fifth of its energy, and this one's width is 6.64 eV. The mean ε has no plasmon up to 22 eV.", "Up to 8 eV, the mean ε₂ of the transitions between bands has a local peak of 3.8 at 4.8 eV. It is already over 1 at 0.3 eV, the lowest energy that is looked at, so no onset is given.", "At 633 nm, depending on the polarisation, it reflects 80% across c and 76% along c, a contrast of 4 points.", "Between 0.5 and 5 eV, a small sphere of it in water absorbs with its most prominent peak at 3.88 eV, where its cross-section for each volume is 136 μm² per μm³ and ε is −3.2 + 3.0i. The sphere's plasmon needs ε₁ near −3.5 and a small ε₂.", "From 7.11 eV to 7.46 eV, ε₁ is negative for one polarisation and positive for another. But to count as hyperbolic it has to be larger in size than ε₂ in both, and no such range is 0.05 eV wide. Within that stretch it comes nearest at 7.23 eV, where ε is 0.09 + 2.6i across c and −0.10 + 2.5i along c."]}, "run_times": {"this_property": ["r²SCAN single point with independent-particle optics (8 atoms, 490 k-points, 245-point k-mesh for the optics, 107 bands, k·p interpolation between the k-points): 61 s on 4 vCPUs (AMD EPYC)."]}}